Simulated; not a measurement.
{"material": "amorphous SiO₂/largely crystalline HfO₂ with an oxide layer of 75% Sc and 25% Ag", "family": "dipole layers between amorphous silica and largely crystalline hafnia", "design": {"dopant": "Sc", "codopant": "Ag", "share": 25}, "added_cations_1e14_per_cm2": {"Ag": 1.81, "Sc": 5.44}, "method": "Learned potentials made this structure. NEP89 quenched the two films, and PET-MAD relaxed them, and then, with every mass set to 25 u, melted the middle of the stack at 5000 K, held it at 3200 K for 4.5 ps, cooled it to 1400 K in 9 ps and then to 100 K, and relaxed it. r²SCAN at 500 eV (PAW, Γ point, dipole correction) then relaxed it for up to 12 steps, towards 0.12 eV/Å. Atoms tagged 0 stayed where the potentials put them, and those tagged 2 moved as one body. The undoped stacks' and crystalline oxides' values were calculated beforehand in the DFT code, with the same PAW files. A threshold shift is the vacuum step of a blank, which is the same stack with a layer of HfO₂, less this stack's.", "check_against_measurements": "This method missed its check: for six elements, differences between mean shifts were 0.32 V off, where 0.25 was allowed and predicting no change gives 0.44. That supports a large change's direction, and not its size. The other quantities are unchecked. No measured shift was compared for Ag. Measured with Sc alone, in other stacks: −0.05 V for a whole film of its oxide, with fixed charge taken out (Adachi et al., ECS Transactions 11(4), 157, 2007).", "limits": "There is no silicon channel, gate metal or fixed charge, and the layer was put at the interface by hand. The potentials have no explicit long-range electrostatics. PET-MAD's energies favour large dipoles more than r²SCAN's do, so it probably exaggerates differences between layers. The slab's free faces can set its gap. The melt's height is fixed by an assumed volume for each oxide, which the added thickness mostly repeats.", "note": "This is one small glass. Its step scatters from glass to glass by 0.6 to 1.2 V, depending on the layer, so only the mean of many is a prediction. A state's shares are as the DFT code divides it among the atoms, and another division would give other shares.", "zero_of_the_shifts": "The blank only adds HfO₂ to HfO₂, which should shift nothing, yet its vacuum step lies 0.26 ± 0.05 V from that of the stack with no layer, for an unknown cause. So the zero of these shifts is unsure by about that much, and those from the blank were mostly more negative than the measured ones.", "threshold_shift_of_all_cells_V": {"mean": -0.388, "standard_error": 0.074, "cells": 125, "mean_from_the_stack_with_no_layer": -0.122}, "r2SCAN": {"vacuum_step_hafnia_less_silica_eV": -1.515, "slab_gap_eV": 2.999, "highest_filled_state_shares": {"O": 0.37, "Si": 0.02, "Hf": 0.0, "Sc": 0.01, "Ag": 0.61}, "lowest_empty_state_shares": {"O": 0.38, "Si": 0.0, "Hf": 0.42, "Sc": 0.2, "Ag": 0.0}, "threshold_shift_V": -0.093, "largest_force_left_eV_per_angstrom": 0.092, "dopants": {"Ag": {"effective_coordination_number": 3.57, "oxygen_bond_angstrom": 2.406, "share_of_its_oxygens_on_Si": 1.0, "share_of_its_oxygens_on_Hf": 0.0}, "Sc": {"effective_coordination_number": 4.65, "oxygen_bond_angstrom": 2.05, "share_of_its_oxygens_on_Si": 0.75, "share_of_its_oxygens_on_Hf": 0.38}}, "Si_O_Si_bridges": 36, "oxygens_on_one_Si": 23, "O_O_bonds": 0}, "structure_from_the_learned_potentials": {"cell_angstrom": [10.5, 10.5, 28.0], "elements": "O O O Si O Si O Si O O O Si Si O Si O Si O O Si O O O Si Si O O O Si Si O Si O Si O Si O Si O Si O O Si O Si O O O O Si O O O O O O O O O O Si O Si O Si O O O O O Si O Hf Hf O Hf O O O O O O Hf O Hf Hf O Hf O Hf O O O O O Hf Hf Hf O O Hf O Hf O O O O Hf Hf O O O Hf O O O Hf O O Hf O O O Hf O O O O O O Hf O Hf O O O Hf O O Hf O O Hf O O O Sc Sc O Ag Sc Sc O O O O Sc O O Ag Sc O", "tags": "111010011010001111101001000000111001010101100100101101010011110010001110222112122122121111221112111212121121212122121122212221212111212212121221111111111111111111", "positions_angstrom": [[2.705, 5.795, 9.882], [2.88, 2.389, 13.481], [4.473, 0.313, 9.682], [3.048, 6.274, 8.36], [6.202, 6.302, 9.987], [3.704, 4.766, 5.895], [3.866, 1.414, 7.406], [4.171, 9.45, 15.367], [0.276, 0.622, 15.426], [5.513, 8.206, 5.28], [7.291, 6.056, 12.368], [8.765, 9.824, 6.213], [5.03, 0.634, 8.222], [2.208, 0.648, 5.457], [1.601, 8.33, 14.193], [2.771, 9.474, 14.526], [5.694, 7.434, 8.929], [3.908, 9.977, 16.903], [8.74, 7.274, 10.616], [8.962, 6.721, 6.404], [9.122, 0.09, 11.848], [8.94, 5.704, 7.684], [10.147, 10.12, 5.369], [2.435, 4.673, 11.042], [7.987, 1.631, 8.2], [7.657, 6.452, 5.434], [0.04, 3.918, 8.841], [5.44, 9.821, 7.331], [5.764, 9.775, 5.724], [8.961, 4.293, 8.48], [0.568, 8.071, 15.452], [5.169, 9.75, 10.771], [0.944, 1.429, 8.925], [3.611, 1.467, 5.805], [2.461, 5.691, 5.292], [7.676, 6.075, 10.73], [8.666, 0.412, 7.403], [8.96, 1.59, 11.284], [1.766, 6.825, 7.539], [0.758, 10.369, 8.911], [6.324, 6.992, 7.478], [8.219, 4.696, 9.913], [4.129, 3.454, 13.208], [6.371, 1.542, 8.272], [6.106, 6.777, 5.872], [9.479, 9.316, 17.019], [8.414, 3.063, 7.551], [5.112, 5.533, 5.469], [0.437, 9.422, 10.064], [1.471, 6.856, 5.93], [6.05, 8.8, 9.731], [8.57, 1.518, 9.681], [4.819, 0.511, 5.129], [3.822, 4.475, 11.945], [8.879, 8.308, 6.809], [6.111, 0.002, 11.814], [3.632, 4.993, 7.516], [3.628, 3.132, 5.483], [1.22, 4.991, 12.02], [7.925, 2.346, 12.202], [9.572, 1.767, 15.231], [3.94, 9.026, 11.512], [1.202, 9.896, 5.875], [1.726, 8.403, 5.395], [7.991, 6.743, 13.729], [1.096, 9.805, 7.479], [4.09, 7.516, 8.559], [7.354, 10.024, 5.396], [10.398, 2.402, 11.155], [2.193, 3.273, 10.24], [0.714, 2.799, 9.824], [10.402, 6.494, 5.662], [4.123, 9.351, 22.437], [9.379, 9.346, 22.45], [5.269, 0.598, 22.871], [3.129, 9.387, 18.758], [1.717, 4.144, 19.066], [0.343, 2.346, 21.053], [1.486, 4.329, 15.503], [5.595, 5.85, 21.052], [5.265, 4.101, 22.867], [4.314, 7.743, 18.551], [4.119, 5.847, 22.437], [8.125, 2.346, 20.867], [5.646, 0.608, 17.321], [1.46, 0.598, 21.335], [6.962, 0.553, 19.108], [0.443, 7.641, 17.515], [1.689, 2.26, 17.211], [8.446, 5.834, 18.767], [0.346, 9.348, 21.054], [8.12, 5.85, 20.866], [4.497, 7.848, 15.543], [1.752, 0.692, 19.213], [4.599, 5.68, 17.006], [1.455, 7.597, 21.331], [5.722, 4.03, 17.626], [3.102, 2.351, 18.757], [6.662, 9.277, 17.204], [2.829, 0.603, 22.81], [0.431, 0.522, 17.531], [0.022, 7.592, 22.865], [3.269, 6.023, 18.759], [5.265, 7.598, 22.868], [9.594, 2.36, 16.841], [4.3, 2.487, 16.954], [8.083, 0.598, 22.828], [6.067, 7.285, 16.8], [4.12, 2.347, 22.439], [1.56, 9.371, 17.491], [2.868, 5.844, 20.848], [9.524, 7.646, 18.978], [1.456, 4.096, 21.332], [2.874, 9.359, 20.85], [7.015, 6.956, 15.046], [5.6, 9.351, 21.058], [8.294, 2.294, 18.709], [6.969, 4.0, 19.25], [2.826, 4.099, 22.806], [9.377, 2.344, 22.449], [0.34, 5.845, 21.049], [6.853, 2.326, 17.221], [8.08, 7.599, 22.823], [6.711, 4.099, 21.349], [0.022, 4.095, 22.867], [9.908, 5.846, 17.237], [2.873, 2.346, 20.849], [9.494, 3.96, 18.853], [2.826, 7.6, 22.8], [9.468, 0.607, 18.886], [8.178, 9.278, 18.676], [1.996, 6.142, 17.186], [9.374, 5.844, 22.448], [4.265, 4.115, 19.016], [8.079, 4.097, 22.823], [8.129, 9.356, 20.867], [0.511, 4.161, 17.428], [0.026, 0.595, 22.87], [1.792, 7.578, 19.236], [6.715, 0.599, 21.352], [9.972, 2.93, 14.256], [5.599, 2.348, 21.059], [6.71, 7.599, 21.349], [2.324, 6.911, 13.924], [8.334, 0.791, 14.819], [7.039, 7.495, 19.045], [6.745, 1.17, 13.24], [3.158, 5.951, 15.444], [0.577, 8.996, 13.149], [4.167, 6.942, 12.128], [2.759, 2.744, 15.438], [9.667, 8.748, 11.607], [8.52, 8.287, 13.43], [9.304, 5.854, 14.046], [5.485, 2.667, 13.226], [5.327, 0.05, 15.053], [9.539, 9.433, 14.784], [4.334, 0.688, 18.93], [7.11, 5.548, 17.272], [3.116, 0.402, 12.459], [0.25, 4.645, 13.718], [3.996, 4.317, 14.63]]}, "structure_after_r2SCAN": {"cell_angstrom": [10.5, 10.5, 28.0], "elements": "O O O Si O Si O Si O O O Si Si O Si O Si O O Si O O O Si Si O O O Si Si O Si O Si O Si O Si O Si O O Si O Si O O O O Si O O O O O O O O O O Si O Si O Si O O O O O Si O Hf Hf O Hf O O O O O O Hf O Hf Hf O Hf O Hf O O O O O Hf Hf Hf O O Hf O Hf O O O O Hf Hf O O O Hf O O O Hf O O Hf O O O Hf O O O O O O Hf O Hf O O O Hf O O Hf O O Hf O O O Sc Sc O Ag Sc Sc O O O O Sc O O Ag Sc O", "tags": "111010011010001111101001000000111001010101100100101101010011110010001110222112122122121111221112111212121121212122121122212221212111212212121221111111111111111111", "positions_angstrom": [[2.7, 5.799, 9.859], [2.81, 2.246, 13.125], [4.504, 0.259, 9.681], [3.048, 6.274, 8.36], [6.103, 6.191, 9.918], [3.704, 4.766, 5.895], [3.866, 1.414, 7.406], [4.173, 9.265, 15.014], [0.297, 0.476, 15.081], [5.513, 8.206, 5.28], [7.167, 5.938, 12.245], [8.765, 9.824, 6.213], [5.03, 0.634, 8.222], [2.208, 0.648, 5.457], [1.636, 8.156, 13.841], [2.766, 9.328, 14.195], [5.677, 7.392, 8.9], [3.895, 9.808, 16.542], [8.632, 7.175, 10.487], [8.962, 6.721, 6.404], [9.166, 0.064, 11.876], [8.94, 5.704, 7.684], [10.147, 10.12, 5.369], [2.472, 4.607, 10.927], [7.987, 1.631, 8.2], [7.657, 6.452, 5.434], [0.04, 3.918, 8.841], [5.44, 9.821, 7.331], [5.764, 9.775, 5.724], [8.961, 4.293, 8.48], [0.603, 7.873, 15.096], [5.205, 9.644, 10.71], [0.895, 1.422, 8.896], [3.611, 1.467, 5.805], [2.461, 5.691, 5.292], [7.585, 5.974, 10.632], [8.666, 0.412, 7.403], [8.974, 1.548, 11.267], [1.766, 6.825, 7.539], [0.701, 10.373, 8.875], [6.324, 6.992, 7.478], [8.165, 4.604, 9.882], [4.114, 3.264, 12.946], [6.371, 1.542, 8.272], [6.106, 6.777, 5.872], [9.504, 9.126, 16.65], [8.414, 3.063, 7.551], [5.112, 5.533, 5.469], [0.359, 9.384, 9.98], [1.471, 6.856, 5.93], [6.112, 8.73, 9.674], [8.606, 1.454, 9.663], [4.819, 0.511, 5.129], [3.878, 4.375, 11.762], [8.879, 8.308, 6.809], [6.224, -0.186, 11.72], [3.632, 4.993, 7.516], [3.628, 3.132, 5.483], [1.228, 4.881, 11.869], [7.881, 2.289, 12.12], [9.544, 1.572, 14.95], [3.986, 8.886, 11.424], [1.202, 9.896, 5.875], [1.726, 8.403, 5.395], [7.958, 6.612, 13.549], [1.096, 9.805, 7.479], [4.09, 7.516, 8.559], [7.354, 10.024, 5.396], [10.402, 2.398, 11.137], [2.225, 3.219, 10.11], [0.712, 2.788, 9.794], [10.402, 6.494, 5.662], [4.14, 9.136, 22.044], [9.396, 9.131, 22.056], [5.286, 0.383, 22.478], [3.142, 9.179, 18.372], [1.734, 3.96, 18.687], [0.36, 2.131, 20.66], [1.422, 4.111, 15.145], [5.612, 5.635, 20.659], [5.282, 3.886, 22.473], [4.31, 7.528, 18.162], [4.136, 5.632, 22.044], [8.142, 2.131, 20.473], [5.652, 0.416, 16.942], [1.477, 0.383, 20.942], [6.973, 0.372, 18.734], [0.446, 7.424, 17.136], [1.672, 2.059, 16.872], [8.443, 5.62, 18.375], [0.363, 9.132, 20.661], [8.137, 5.634, 20.472], [4.479, 7.672, 15.227], [1.766, 0.472, 18.832], [4.558, 5.471, 16.658], [1.472, 7.382, 20.938], [5.703, 3.819, 17.228], [3.124, 2.127, 18.374], [6.657, 9.095, 16.878], [2.846, 0.388, 22.417], [0.442, 0.305, 17.189], [0.039, 7.377, 22.471], [3.251, 5.787, 18.37], [5.282, 7.383, 22.475], [9.594, 2.166, 16.538], [4.279, 2.26, 16.582], [8.1, 0.383, 22.435], [6.002, 7.106, 16.564], [4.137, 2.132, 22.046], [1.563, 9.156, 17.129], [2.885, 5.629, 20.455], [9.506, 7.446, 18.584], [1.473, 3.881, 20.939], [2.891, 9.144, 20.456], [6.991, 6.848, 14.833], [5.617, 9.136, 20.664], [8.286, 2.095, 18.33], [6.963, 3.774, 18.856], [2.842, 3.884, 22.412], [9.394, 2.128, 22.056], [0.357, 5.63, 20.656], [6.85, 2.127, 16.828], [8.097, 7.383, 22.429], [6.728, 3.883, 20.955], [0.039, 3.88, 22.474], [9.896, 5.632, 16.87], [2.89, 2.13, 20.455], [9.496, 3.766, 18.508], [2.843, 7.385, 22.407], [9.473, 0.396, 18.532], [8.19, 9.09, 18.293], [1.974, 5.928, 16.802], [9.391, 5.629, 22.055], [4.275, 3.887, 18.644], [8.096, 3.882, 22.429], [8.146, 9.14, 20.474], [0.493, 3.953, 17.074], [0.043, 0.38, 22.476], [1.792, 7.352, 18.85], [6.732, 0.384, 20.959], [9.857, 2.741, 13.97], [5.616, 2.133, 20.665], [6.727, 7.384, 20.956], [2.405, 6.773, 13.567], [8.302, 0.573, 14.653], [7.022, 7.293, 18.677], [6.757, 1.006, 13.124], [3.138, 5.76, 15.083], [0.585, 8.811, 12.822], [4.526, 6.814, 12.024], [2.692, 2.522, 15.088], [9.562, 8.681, 11.406], [8.499, 8.138, 13.208], [9.254, 5.699, 13.815], [5.432, 2.44, 13.022], [5.346, -0.137, 14.732], [9.582, 9.279, 14.47], [4.35, 0.474, 18.576], [7.07, 5.348, 16.927], [2.879, 0.251, 12.094], [0.144, 4.432, 13.436], [3.966, 4.073, 14.392]]}, "run_times": ["melt and quench of 2 cells with the learned potential PET-MAD, 64 runs (162 atoms): 1,986 to 4,595 s each on 4 vCPUs (AMD EPYC, Intel Xeon).", "r²SCAN relaxation, 125 runs (162 atoms): 136 to 668 s each on 16 vCPUs (AMD EPYC, Intel Xeon).", "HSE06 single point, 4 runs (162 atoms): 524 to 683 s each on 16 vCPUs (AMD EPYC)."]}